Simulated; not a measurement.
{"formula": "PuFeH4", "space_group": "Cmcm", "property": "magnetic ground state among collinear orders", "method": {"name": "r²SCAN", "program": "dft", "known_error": "On compounds of Ce, Yb and the actinides in our tests, it told rightly whether a magnet has a net moment or is an antiferromagnet in 29 of 41, and gave moments to 30 of 43 that have no magnetic order."}, "notes": ["The moments are spins alone, and a site's is that within a sphere whose radius is about 0.4 of its atom's shortest bond.", "The values with spin–orbit coupling rest on a further run, with no atom moved and the spins started along c. All the others leave it out. A small change in an actinide's spin doesn't show that the coupling matters little.", "A partly filled 5f shell has several states in r²SCAN, and a calculation can end in one that is up to 0.1 eV per atom above the lowest, with another gap and another ranking of the magnetic orders. In our tests, r²SCAN's volumes for metals with moments on plutonium ran from 6% too small to 10% too large.", "The moments on plutonium are the spins alone, without the orbital moment, which opposes the spin and is usually as large or larger. The real moments on plutonium, and their order, may be quite different, and in many such metals they vanish. With five 5f electrons plutonium's real moment is about 1 μB at most, and with six it is zero, so a larger spin here doesn't mean a larger real moment.", "Plain r²SCAN's moments in the antiferromagnetic metals that we tested were about right where the measured ones are large, but 1 to 2 μB too high where those are about 2 μB or less. Plain r²SCAN also gives moments, small or large, to many metals that have no magnetic order.", "DFT can miss strong correlation in the 5f bands of plutonium, so the real states at the Fermi level may be quite different.", "r²SCAN puts the magnetic metals Cr, Fe and Co too low in energy beside many of their compounds, so this crystal's energy above the hull may be too high."], "caution": "Some of these results are doubtful; see the notes after them.", "structure": {"cell": {"a": 3.771, "b": 11.729, "c": 4.816}, "sites": [["Pu", "4c", 0, 0.3667, 0.25], ["Fe", "4c", 0, 0.0995, 0.25], ["H", "4a", 0, 0, 0], ["H", "4c", 0, 0.5812, 0.25], ["H", "8f", 0, 0.1934, -0.0073]], "relaxed_in": "r²SCAN", "starting_structure": "a calculated one from the Alexandria database"}, "values": {"magnetic_order": "antiferromagnetic", "kind_of_order_is_decided_in_this_method": true, "net_moment_μB_per_formula_unit": 0.0, "site_moments_μB": {"Pu": [4.36, -4.36], "Fe": [1.86, -1.86]}, "with_spin_orbit": {"sizes_of_spin_moments_μB": {"Pu": 4.16, "Fe": 1.84}}, "without_it_on_the_same_k_points": {"sizes_of_spin_moments_μB": {"Pu": 4.36, "Fe": 1.86}}, "list_of_orders": [{"order": "the ground state's order (spins opposed in half of the Fe–Pu pairs at 3.08 Å, all at 3.13 Å and none of the Fe–Fe pairs at 3.35 Å)", "energy_meV_per_magnetic_atom": -56}, {"order": "spins opposed in half of the Fe–Pu pairs at 3.08 Å, all at 3.13 Å and half of the Fe–Fe pairs at 3.35 Å", "energy_meV_per_magnetic_atom": -13.3}, {"order": "Fe opposed to Pu (spins opposed in all of the Fe–Pu pairs at 3.08 Å, all at 3.13 Å and none of the Fe–Fe pairs at 3.35 Å)", "energy_meV_per_magnetic_atom": -3.9}, {"order": "parallel spins (1.2 μB on Fe)", "energy_meV_per_magnetic_atom": 0}]}, "ground_state": {"method": "r²SCAN", "program": "dft", "energy_above_hull_meV_per_atom": 60}, "notes_on_the_results": {"notes": ["By their coarse meshes of k-points, the list's energies can be several meV off.", "Spins are opposed in half of the Fe–Pu pairs at 3.08 Å and in all at 3.13 Å.", "This is the lowest state found from 32 collinear starts. The list's distances and energies, per Pu or Fe atom, are from rougher runs with fewer k-points, on one structure close to the final one. With the two compared states relaxed and with the full k-points, this state lies 10.5 meV per Pu or Fe atom below parallel spins. The list leaves out further states, from +36 up.", "In its magnetic order, a distortion shifts atoms by up to 0.06 Å, which is averaged out in the structure that is given. Before that averaging, Fe has 6 H at 1.66 to 1.93 Å; Pu has 13 H at 2.30 to 2.74 Å.", "The ground state's bands, in r²SCAN, touch or overlap only slightly, and that functional can close a real gap."]}}